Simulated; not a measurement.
{"formula": "NaY(CO3)F2", "space_group": "Pnma", "property": "lattice thermal conductivity", "of": {"temperature_K": 600}, "method": {"name": "the phonons' Boltzmann equation with three-phonon, four-phonon and isotope scattering, and wave-like tunnelling between branches, on forces from r²SCAN", "program": "The DFT code, phono3py 4.13 and FourPhonon 1.3, with our own scripts for the force constants", "known_error": "In our tests near 300 K, some in PBEsol, crystals that were too anharmonic for this method or had imaginary modes came out at 0.3 to 4 times the measured value."}, "notes": ["An element's sites are numbered in the order in which the structure lists them.", "Wavevectors q are in the reciprocal axes of the conventional cell.", "The remaining notes are on the crystal's structure and ground state.", "The gap in r²SCAN is typically 20 to 30% too narrow, by our tests."], "caution": "Some of these results are doubtful; see the notes after them.", "structure": {"cell": {"a": 6.309, "b": 6.955, "c": 9.157}, "sites": [["Na", "4c", 0.1699, 0.25, 0.2178], ["Y", "4c", 0.0113, 0.25, 0.5773], ["C", "4c", 0.4579, 0.25, 0.5585], ["O", "4c", 0.1571, 0.25, 0.9567], ["O", "4c", 0.3346, 0.25, 0.447], ["O", "4c", 0.3672, 0.25, 0.6858], ["F", "8d", 0.0437, 0.5605, 0.6307]], "relaxed_in": "r²SCAN", "starting_structure": "a measured one from the Crystallography Open Database"}, "values": {"conductivity_W_per_m_K": null}, "ground_state": {"method": "r²SCAN", "program": "dft", "energy_above_hull_meV_per_atom": 0, "magnetic_order": "none"}, "notes_on_the_results": {"notes": ["The conductivity isn't settled, since at 600 K the calculated widths of its phonons are on average 33.1% of their frequencies, counting none as over 100%, and we trust this perturbation theory only up to 8%. Without four-phonon scattering, whose calculated rates are unsure once they are so high, the mean width would be 8.2%. The fitted force constants give no imaginary phonon.", "The solution itself came to 0.84 W/(m K), as a mean over directions. That and the figures below may be far off, and count as no values. In our tests, crystals that were too anharmonic mostly came out at 0.4 to 0.9 times their measured conductivities, but CuI at 4 times. The force constants were fitted to the forces in 46 randomly displaced supercells, with Born charges found by perturbation theory with r²SCAN.", "By direction, the solution came to 0.96 W/(m K) along a, 0.68 along b and 0.88 along c.", "The heat capacity is 2.90 MJ/(m³ K). In displacements as large as classical thermal motion's, the cubic forces are 21% of the harmonic ones. The strongest bonds set that figure, which says little of a loosely held atom. Over all the modes, most of which carry little heat, the phonons' widths are on average 33.1% of their frequencies, and would be 8.2% without four-phonon scattering. Four-phonon collisions make 52% of the scattering of those that carry the heat.", "Half of the heat is carried by phonons below 150 cm⁻¹, and nine tenths below 418, in a spectrum that reaches 1647 and whose widest gap runs from 1125 to 1427. Half is carried by free paths of over 0.37 nm, in modes that hold 3.6% of the heat capacity. Half is carried by phonons that are faster than 2.4 km/s, and half by those that live longer than 0.16 ps. These medians follow whichever modes still carry the heat, so more scattering can raise them.", "By frequency, in steps of 100 cm⁻¹ from zero, the shares of the heat are 43, 18, 12, 16, 7, 0 and 1%, with 4% above 700. By branch, counted from the lowest at each wavevector, the first 6 carry 8, 15, 5, 4, 2 and 2%, and the other 90 together 64%.", "These are the 8 modes with the largest shares of the heat on this mesh of 175 wavevectors, each with its number of equivalent wavevectors, its frequency, speed and lifetime, and their joint share: branch 2 at q = (0, 1/5, 1/5), ×4, 46 cm⁻¹, 4.0 km/s, 1.6 ps, 5.5%; branch 2 at q = (0, 1/5, 0), ×2, 23 cm⁻¹, 2.4 km/s, 3.9 ps, 3.2%; branch 2 at q = (0, 0, 1/5), ×2, 21 cm⁻¹, 2.9 km/s, 3.5 ps, 3.0%; branch 3 at q = (0, 1/5, 0), ×2, 56 cm⁻¹, 4.6 km/s, 0.69 ps, 2.2%; branch 1 at q = (0, 1/5, 1/5), ×4, 26 cm⁻¹, 2.6 km/s, 1.2 ps, 1.8%; branch 4 at q = (0, 0, 1/5), ×2, 46 cm⁻¹, 6.1 km/s, 0.40 ps, 1.5%; branch 1 at q = (0, 1/5, 0), ×2, 15 cm⁻¹, 1.8 km/s, 2.4 ps, 1.2%; branch 1 at q = (0, 0, 1/5), ×2, 16 cm⁻¹, 2.3 km/s, 1.8 ps, 1.0%. The modes nearest Γ also stand for the longer waves that the mesh misses, so their shares, and those of the lowest frequencies, depend on the mesh. The four-phonon rates are sampled at random, so the lifetime and share of a mode that is scattered mostly that way can be far off.", "It would be 76% higher without four-phonon scattering, the same with one isotope of each element, and the same by relaxation times, which treat every collision as resisting the flow. Tunnelling between modes gives 78% of it, or 0.66 W/(m K), which is left out of the shares of the heat above. Our own correction for the longest sound waves, which phono3py's mesh samples poorly, gives 2% of the conductivity. In grains of 100 nm, whose walls scatter every phonon, it is 0.84 W/(m K), or 100% as much. That includes 0.66 W/(m K) of tunnelling, which was calculated again with the walls' scattering added to the modes' widths. Of the heat in those grains, tunnelling aside, half is carried below 155 cm⁻¹ and nine tenths below 419, and the lowest three branches carry 27%. With tunnelling, the conductivity within such a grain is 0.96 W/(m K) along a, 0.68 along b and 0.88 along c. Tunnelling isn't calculated again for the mean values without four-phonon scattering and with one isotope of each element, but is held at 0.66 W/(m K).", "By the fitted force constants, the lowest optical mode at Γ is 43 cm⁻¹, moving the atoms mostly along b, with 68% of its kinetic energy on O (38% on O1 and 17% on O3), 17% on F and 11% on Na; and the lowest mode of the waves that double the cell, at q = (1/2, 0, 1/2), is 41 cm⁻¹, moving the atoms mostly along b, with 43% of its kinetic energy on Y, 32% on O (20% on O1) and 17% on F. A mode can be low because its atoms are heavy, so these shares needn't show which atom is held most loosely.", "At 600 K its phonons are strongly damped. Heat then also shifts their frequencies, which is left out, and can change the value by a third or more. The widths and the four-phonon share may be too high, and the conductivity too low, since the crystal has stiff bonds, with phonons up to 1647 cm⁻¹, and where such bonds swing, as in a molecular ion, this method can overstate four-phonon scattering.", "A separate calculation of its harmonic spectrum, by frozen waves, found no imaginary mode at its own wavevectors."]}, "run_times": {"this_property": ["Drawing of randomly displaced supercells: 4 s on 4 vCPUs (AMD EPYC).", "r²SCAN single point, 50 runs: from 8 s (96 atoms, 4 k-points) to 48 s (160 atoms, 6 k-points) on 16 vCPUs (AMD EPYC), summing to 16 min.", "r²SCAN DFPT permittivity and Born charges with their ground state (32 atoms, 24 k-points, further k-points of its own for the field's response): 16 s on 16 vCPUs (AMD EPYC).", "phono3py and FourPhonon, phonon Boltzmann transport with three-phonon scattering and randomly sampled four-phonon processes, after a fit of force constants to given forces (32 atoms, 175 three-phonon q-points): 7.4 min on 16 vCPUs (AMD EPYC).", "Together these used 6.4 vCPU-hours."]}}